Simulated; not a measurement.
{"formula": "Bi2Sn3S8", "space_group": "C2/m", "property": "refractive index and optical absorption", "method": {"name": "r²SCAN with spin–orbit coupling, by independent particles, with the shift that would give HSE06's gap without the coupling, and without excitons, local fields or phonons", "program": "dft", "known_error": "In our tests it missed 15 measured gaps of compounds of Tl, Pb or Bi by 0.4 eV on average, mostly too low, and eight refractive indices were 4% too high."}, "notes": ["Each transition is smeared by 0.1 eV, which limits how well an onset is placed.", "The remaining notes are on the crystal's structure and ground state.", "Without spin–orbit coupling, the gap in r²SCAN+rVV10 of a compound of Pb, Bi or Po can be far wider than the real one, as it is in PbTe and Bi₂Te₃."], "caution": "Some of these results are doubtful; see the notes after them.", "values": {"refractive_index_at_long_wavelengths": 3.4, "electronic_permittivity": 11.6, "refractive_index_at_589_nm": 3.09, "refractive_index_at_589_nm_by_polarisation": {"perpendicular to the ab plane": 2.55, "along b": 3.32, "along a": 3.37}, "birefringence_at_long_wavelengths": 0.817, "birefringence_at_589_nm": 0.821, "abbe_number": null, "onset_of_direct_absorption_at_1_per_μm_eV": 0.95, "onset_above_band_gap_eV": 0.44, "onset_of_direct_absorption_at_10_per_μm_eV": 1.18, "direct_absorption_at_589_nm_per_μm": 15, "efficiency_of_an_ideal_solar_cell_0.5_μm_thick_by_direct_absorption_percent": 11.2}, "structure": {"cell": {"a": 14.189, "b": 7.396, "c": 6.879, "beta": 109.14}, "sites": [["Bi", "4i", 0.2465, 0, 0.8342], ["Sn", "2a", 0, 0, 0], ["Sn", "4h", 0, 0.2629, 0.5], ["S", "4i", 0.1079, 0, 0.4242], ["S", "4i", 0.3973, 0, 0.593], ["S", "8j", 0.1205, 0.2501, 0.8791]], "relaxed_in": "r²SCAN+rVV10", "starting_structure": "a calculated one from the Alexandria database"}, "ground_state": {"method": "r²SCAN+rVV10", "program": "dft", "energy_above_hull_meV_per_atom": 114, "magnetic_order": "none"}, "notes_on_the_results": {"notes": ["Every transition is moved up by 0.43 eV, which without the coupling would make the least direct gap 1.00 eV, as in HSE06. The coupling narrows r²SCAN's least direct gap by 0.06 eV, to 0.52 eV, which the shift makes 0.95 eV. It narrows r²SCAN's band gap by 0.02 eV, and the same change turns the 0.53 eV in HSE06 into 0.50 eV.", "The polarisations' onsets lie close together: their spread, from where one reaches 1 per μm to where all do, is 0.05 eV.", "Up to 8 eV, the mean ε₂, smoothed by 0.1 eV, has peaks of 7.3 at 1.3 eV, 11 at 3.2 eV and 10 at 4.7 eV.", "Light of 589 nm lies above the direct gap, so the index there is the real part of a complex one, which we haven't tested and which can change fast with the wavelength. The mean index rises by 0.3993 from 656 to 486 nm, for an Abbe number of 5.2, which doesn't count, since the crystal absorbs at or near those wavelengths.", "Sunlight (AM1.5G) offers 66.6 mA/cm² above the band gap of 0.50 eV, of which a film 500 nm thick on a mirror, with no reflection at its front, absorbs 50.8 by direct transitions. With only the radiative loss of a perfect absorber with that gap, a film's efficiency would be 11.2%.", "Without the coupling, by the same functional and shift, absorption would reach 1 per μm at 1.05 eV, which is 0.52 eV above its band gap of 0.53 eV; the spread between polarisations would be 0.47 eV; at 589 nm the absorption would be 14 per μm and the index 3.43; a film's efficiency would be 11.0%.", "The onsets share the error of HSE06's gap. In our tests on 27 semiconductors to which it gave under 1 eV, HSE06 missed the measured gap by 0.2 eV on average."]}, "run_times": {"this_property": ["r²SCAN single point, 2 runs (13 atoms): 9 s (30 k-points) and 20 s (120 k-points) on 4 vCPUs (AMD EPYC).", "r²SCAN single point with band energies, 3 runs (13 atoms, 72 k-points): from 10 s (bands at 48 k-points) to 15 s (bands at 117 k-points) on 16 vCPUs (AMD EPYC), summing to 35 s.", "HSE06 single point with band energies (13 atoms, 48 k-points, bands at 5 k-points): 31 s on 16 vCPUs (AMD EPYC).", "r²SCAN+SOC single point with band energies (13 atoms, 48 k-points, with a search for the band edges over many further k-points): 13 s on 16 vCPUs (AMD EPYC).", "r²SCAN+SOC ground state and band symmetries (13 atoms, 4×4×4 k-mesh): 62 s on 16 vCPUs (AMD EPYC).", "r²SCAN+SOC single point with independent-particle optics (13 atoms, 135 k-points, 1,080-point k-mesh for the optics, 244 bands): 8.9 min on 16 vCPUs (AMD EPYC).", "r²SCAN single point with independent-particle optics (13 atoms, 135 k-points, 1,080-point k-mesh for the optics, 122 bands): 68 s on 16 vCPUs (AMD EPYC).", "r²SCAN single point with independent-particle optics (13 atoms, 100 k-points, 122 bands, k·p interpolation between the k-points): 98 s on 4 vCPUs (AMD EPYC).", "Together these used 3.5 vCPU-hours."]}}